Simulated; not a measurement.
{"formula": "Bi2NiHfO6", "space_group": "P2_1/c", "property": "electric field gradients and quadrupole couplings", "method": {"name": "r²SCAN+U (U = 2.4 eV on Ni)", "program": "our DFT code", "known_error": "In our tests on 74 crystals, none a known magnet or with a U, 83 quadrupole couplings lay typically 10% from the measured ones, but small ones can be far off, and in four salts with nearly degenerate d orbitals Fe's Mössbauer splittings were mostly 1.6 to 3 times too large."}, "notes": ["The gradients are for atoms at rest. Vzz is the tensor's principal value of largest size. A coupling is the size of eQVzz/h, for the isotope's tabulated quadrupole moment Q (Stone, IAEA, INDC(NDS)-0833, 2021, and for Bi arXiv:2503.19488). A site's number counts its element's sites in the structure's order. The gradients are calculated with harder PAW data than usual, which can change the gradients at elements other than Bi by about a tenth.", "Spin–orbit coupling is left out, which can move the gradients at and beside Bi and Hf. In our tests it moved some heavy elements' by next to nothing, and Bi's in Bi₂Se₃ by over half.", "The gradient at Ni is less sure than the known error says. In our repeats of gradients over 0.3 × 10²¹ V/m² that passed our other checks, our DFT code's and VASP's sizes differed by over a quarter at 17 of 48 sites of Ni and 12 of 44 of Ir, against 4% of all others.", "The gradients are those of the magnetic state, whose order, uneven filling of the orbitals or slight distortion can give a site a gradient or an asymmetry that the structure's symmetry forbids. Where it makes a site's atoms differ, the largest is given. An NQR line leaves out the hyperfine field of that order, which would split it.", "The remaining notes are on the crystal's structure and ground state.", "In our tests on oxides of divalent Mn or Ni, the gap in r²SCAN with a U was mostly too narrow, by up to 1.8 eV.", "With spin–orbit coupling a gap in r²SCAN+U is usually too narrow, so it needn't be nearer the real one than the gap without.", "r²SCAN+U can choose the wrong magnetic order, or give one to a crystal that really has none."], "caution": "Some of these results are doubtful; see the notes after them.", "structure": {"cell": {"a": 5.515, "b": 5.839, "c": 9.637, "beta": 124.35}, "sites": [["Bi", "4e", 0.2409, 0.0439, 0.7513], ["Ni", "2a", 0, 0, 0], ["Hf", "2d", 0.5, 0, 0.5], ["O", "4e", 0.1344, 0.1881, 0.4481], ["O", "4e", 0.2666, 0.6948, 0.4471], ["O", "4e", 0.3629, 0.0338, 0.2497]], "relaxed_in": "r²SCAN+U (U = 2.4 eV on Ni)", "starting_structure": "a calculated one from the Alexandria database"}, "values": {"sites": {"Bi": {"Vzz_1e21_V_per_m2": -12.5, "asymmetry": 0.66, "Vzz_axis": "at 40° to its shortest bond (to O)", "isotope": "209Bi", "quadrupole_coupling_size_MHz": 128, "highest_NQR_line_MHz": 20.6}, "Ni": {"Vzz_1e21_V_per_m2": -1.01, "asymmetry": 0.56, "isotope": "61Ni", "quadrupole_coupling_size_MHz": 3.94, "highest_NQR_line_MHz": 2.07}, "Hf": {"Vzz_1e21_V_per_m2": 2.9, "asymmetry": 0.83, "isotope": "177Hf", "quadrupole_coupling_size_MHz": 236, "highest_NQR_line_MHz": 46.9}, "O1": {"Vzz_1e21_V_per_m2": 2.01, "asymmetry": 0.24, "isotope": "17O", "quadrupole_coupling_size_MHz": 1.24, "highest_NQR_line_MHz": 0.369}, "O2": {"Vzz_1e21_V_per_m2": 1.55, "asymmetry": 0.3, "isotope": "17O", "quadrupole_coupling_size_MHz": 0.957, "highest_NQR_line_MHz": 0.282}, "O3": {"Vzz_1e21_V_per_m2": 3.78, "asymmetry": 0.57, "isotope": "17O", "quadrupole_coupling_size_MHz": 2.34, "highest_NQR_line_MHz": 0.664}}}, "ground_state": {"method": "r²SCAN+U", "program": "our DFT code", "energy_above_hull_meV_per_atom": 67, "magnetic_order": "antiferromagnetic"}, "notes_on_the_results": {"notes": ["By Löwdin's projections, Bi's p orbital along the axis of Vzz holds 0.54 electrons, and the two across it 0.53 each on average. These counts move charge from anions to cations, so they compare only between sites with like neighbours, and to about 0.03 electron. In our tests an imbalance of under 0.2 electron followed the gradient poorly.", "Where the asymmetry is near 1, Vzz's sign and axis say little.", "The remaining notes are on the crystal's structure and ground state.", "The ground state's band edges weren't searched for again with spin–orbit coupling, so its gap with that may be too wide."]}, "run_times": {"this_property": ["Our DFT code, r²SCAN+U single point with electric field gradients (40 atoms, 80 k-points, spin-polarised, 800 eV cutoff): 3.4 min on 16 vCPUs (AMD EPYC).", "Our DFT code, r²SCAN+U single point (40 atoms, 80 k-points, spin-polarised): 86 s on 16 vCPUs (AMD EPYC).", "Together these used 78 vCPU-minutes."]}}